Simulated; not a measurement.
{"formula": "HfMnPt6", "space_group": "P4/mmm", "property": "magnetic ground state among collinear orders", "method": {"name": "r²SCAN", "program": "dft", "known_error": "On metals of V to Ni other than oxides and halides in our tests, it told rightly whether a magnet has a net moment or is an antiferromagnet in 82 of 96, made strong magnets' net moments 14% too large on average, and gave moments to 13 of 22 that have no magnetic order. Its competing phases and elements may have used any of our builds. Put on one zero, their energies agreed within 0.13 meV per atom in nine of ten, but about one magnetic run in fifty ended in another state."}, "notes": ["The moments are spins alone, and a site's is that within a sphere whose radius is about 0.4 of its atom's shortest bond.", "A label such as Pt1 counts that element's sites, in the structure's order.", "The values with spin–orbit coupling rest on a further run, with no atom moved and the spins started along c. All the others leave it out.", "The polarisation is averaged over about 0.1 eV.", "Moments that are too large can reverse the polarisation's sign, as they do in iron.", "In our tests r²SCAN made most magnetic metals' net moments too large, a few by over half. A weak moment can be several times too large, and even a large one may not be real."], "caution": "Some of these results are doubtful; see the notes after them.", "values": {"magnetic_order": "ferromagnetic", "kind_of_order_is_decided_in_this_method": true, "net_moment_μB_per_formula_unit": 4.96, "magnetisation_T": 0.46, "site_moments_μB": {"Mn": 4.19, "Pt1": 0.08, "Pt2": 0.17, "Pt3": 0.14}, "spin_polarisation_at_fermi_level_percent": 4, "with_spin_orbit": {"sizes_of_spin_moments_μB": {"Mn": 4.17, "Pt": {"from": 0.08, "to": 0.2}}, "net_spin_moment_μB_per_formula_unit": 4.96}, "without_it_on_the_same_k_points": {"sizes_of_spin_moments_μB": {"Mn": 4.18, "Pt": {"from": 0.1, "to": 0.22}}, "net_spin_moment_μB_per_formula_unit": 5.06}, "list_of_orders": [{"order": "parallel spins", "energy_meV_per_magnetic_atom": 0}, {"order": "spins opposed in none of the Mn–Mn pairs at 3.97 Å and all at 7.90 Å", "energy_meV_per_magnetic_atom": 11.7}, {"order": "spins opposed in half of the Mn–Mn pairs at 3.97 Å and all at 7.90 Å", "energy_meV_per_magnetic_atom": 24}, {"order": "spins opposed in half of the Mn–Mn pairs at 3.97 Å and none at 7.90 Å", "energy_meV_per_magnetic_atom": 26}, {"order": "spins opposed in all of the Mn–Mn pairs at 3.97 Å and none at 7.90 Å", "energy_meV_per_magnetic_atom": 52}]}, "structure": {"cell": {"a": 3.968, "c": 7.897}, "sites": [["Hf", "1a", 0, 0, 0], ["Mn", "1b", 0, 0, 0.5], ["Pt", "1c", 0.5, 0.5, 0], ["Pt", "1d", 0.5, 0.5, 0.5], ["Pt", "4i", 0, 0.5, 0.2526]], "relaxed_in": "r²SCAN", "starting_structure": "a calculated one from the Alexandria database"}, "ground_state": {"method": "r²SCAN", "program": "dft", "energy_above_hull_meV_per_atom": 0}, "notes_on_the_results": {"notes": ["By their coarse meshes of k-points, the list's energies can be several meV off.", "This is the lowest state found from seven collinear starts. The list's distances and energies, per Mn, are from rougher runs with fewer k-points, on the structure relaxed from parallel spins. With the full k-points, and relaxed only where that promised a gain, the best other state lies 11.4 meV per Mn higher. The list leaves out further states, from +34 up."]}}